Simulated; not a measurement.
{"material": "amorphous Si₇₀N₃₀ at 2.581 g/cm³", "family": "covalent amorphous films", "design": {"base": "Si", "second": "N", "second_percent": 30, "third": null, "third_percent": 0, "fourth": null, "fourth_percent": 0, "packing": 99}, "nominal_atomic_percent": {"N": 30.0, "Si": 70.0}, "method": "One cell of this glass, which learned potentials quenched from the melt and DFT then relaxed. One cell's values scatter about the glass's. Springs hindered gas molecules from forming while it was hot, and where there is Si they also hinder any O from bonding to C or H. The density is an input. So fast a quench leaves far more dangling bonds than a real film has, and the composition may really crystallise or unmix. VASP then calculated the cells in r²SCAN+rVV10 at one k-point, without spin. A cell counts as relaxed if no force is over 0.15 eV/Å. A learned potential proposes how the ions follow a strain or a field, and directions in which it slides are pinned. That can leave one cell's modulus a fifth too high. The moduli are Voigt's averages, an upper bound. Neighbours are counted within 0.4 Å of the sum of their covalent radii but not across four-membered rings, and their means are over the atoms other than hydrogen. The mean bond length averages each kind of bond's median, and leaves out bonds to hydrogen. The formation energy is from the elements' crystals and molecules, whose runs had their own cutoff and k-meshes, with no correction. The electrons' responses are plain r²SCAN's. The spectrum is of independent electrons on a finer mesh, with the empty bands raised by HSE06's shift. The index is at 633 nm, from ε∞ in a finite field, with that spectrum's dispersion. A defect's absorption can pull a cell's index below √ε∞.", "check_against_measurements": {"summary": "Against measurements on deposited films, at their measured densities, this method's mean error, and its root-mean-square error in a change, were: Young's modulus 15% high and 31% (9 cases, and 4 with no value); index 31% high and 76% (10 cases, and 7 with no value); dielectric constant κ 4% low and 23% (13 cases, and 1 with no value). Over amorphous materials of all sorts, they were 1% high and 2% for 50 bond lengths, and 1% high and 13% for 53 coordination numbers. The index did no better than predicting no change. No formation energy or thermal conductivity was compared.", "properties": {"Young's modulus": {"bar": "missed, with an error in a change of 31%, against a bar of 22% and 143% for predicting no change", "least_change_taken_as_resolved": "37%"}, "dielectric constant κ": {"bar": "missed, with an error in a change of 23%, against a bar of 15% and 40% for predicting no change", "least_change_taken_as_resolved": "27%"}, "mean bond length": {"bar": "missed, with an error in a change of 2.7% among films, against a bar of 2% and 22% for predicting no change", "least_change_taken_as_resolved": "4%"}, "mean coordination number": {"bar": "missed, with an error in a change of 13% (15% among films), against a bar of 10% and 69% for predicting no change", "least_change_taken_as_resolved": "17%"}}, "failed": {"refractive index": "an error in a change of 76%, against a bar of 3.5% and 18% for predicting no change"}}, "atoms_in_the_cell": {"N": 30, "Si": 70}, "density_g_per_cm3": 2.581, "youngs_modulus_gpa": 159.735, "mean_coordination": 3.68, "mean_bond_length_angstrom": 2.07, "formation_energy_ev_per_atom": -0.36, "pressure_gpa": -2.304, "bulk_modulus_gpa": 103.871, "shear_modulus_gpa": 64.218, "failures": [], "structure_from_the_learned_potential": {"cubic_cell_side_angstrom": 11.536, "positions_angstrom": {"N": [[3.848, 4.302, 4.021], [0.227, 1.065, 5.495], [10.226, 10.361, 5.943], [8.319, 1.325, 10.674], [6.233, 9.237, 4.866], [3.76, 8.731, 6.005], [3.364, 9.946, 8.547], [11.082, 10.925, 3.309], [2.893, 1.291, 4.384], [6.813, 5.439, 3.281], [6.54, 7.934, 10.861], [8.439, 7.425, 4.531], [9.336, 1.295, 4.081], [8.515, 10.061, 3.658], [6.72, 0.493, 4.4], [0.679, 10.999, 7.925], [7.974, 0.561, 1.758], [5.369, 10.933, 6.873], [6.727, 8.084, 2.343], [3.978, 10.146, 3.549], [0.874, 3.54, 0.682], [0.26, 2.364, 3.148], [4.671, 7.099, 3.819], [4.406, 6.178, 9.983], [10.687, 1.159, 0.636], [1.609, 10.309, 5.312], [9.423, 3.255, 0.722], [5.405, 5.934, 1.02], [6.248, 5.664, 5.725], [5.523, 8.195, 8.198]], "Si": [[1.996, 8.795, 6.122], [8.998, 1.445, 0.694], [10.144, 9.818, 4.248], [8.325, 4.208, 11.029], [1.575, 2.836, 2.102], [8.293, 1.612, 7.295], [8.37, 6.311, 8.231], [6.41, 5.118, 7.39], [7.197, 0.058, 10.313], [10.23, 7.457, 4.166], [3.063, 6.039, 6.707], [1.378, 6.418, 1.864], [6.156, 4.312, 0.616], [4.612, 5.7, 4.96], [4.838, 0.982, 7.534], [2.599, 4.205, 8.048], [3.816, 9.063, 0.395], [7.681, 5.858, 4.724], [3.427, 4.69, 10.209], [5.069, 7.101, 11.291], [0.476, 3.744, 4.376], [7.131, 3.841, 2.695], [0.285, 11.053, 6.231], [8.817, 2.513, 5.236], [0.92, 10.555, 2.266], [0.291, 4.576, 8.25], [6.819, 10.921, 0.986], [4.583, 2.816, 11.218], [0.745, 8.392, 10.184], [11.084, 2.734, 0.01], [11.032, 2.649, 9.252], [4.614, 8.77, 4.489], [4.064, 2.496, 3.657], [9.363, 6.145, 10.364], [9.498, 7.848, 0.422], [9.768, 4.591, 4.91], [6.24, 2.701, 6.854], [2.56, 11.083, 4.001], [8.729, 10.79, 6.854], [8.463, 10.002, 9.097], [1.081, 0.954, 8.788], [4.734, 6.591, 8.301], [1.498, 5.048, 0.008], [0.056, 11.269, 0.233], [7.017, 8.157, 9.142], [8.146, 0.215, 3.444], [0.749, 6.848, 5.609], [10.51, 6.437, 2.062], [4.562, 9.447, 7.406], [1.684, 2.031, 5.475], [5.825, 6.634, 2.56], [9.398, 4.275, 2.264], [4.535, 10.728, 1.91], [2.714, 1.973, 7.499], [2.278, 4.77, 3.311], [2.038, 0.49, 10.867], [8.72, 2.496, 9.414], [3.43, 1.487, 1.335], [10.477, 5.855, 6.843], [10.335, 9.575, 10.62], [11.024, 1.021, 3.912], [6.61, 10.749, 5.652], [6.326, 2.24, 4.486], [0.123, 6.084, 9.99], [7.483, 8.688, 3.825], [5.141, 0.925, 9.812], [1.616, 8.582, 1.0], [1.673, 9.572, 8.313], [3.699, 10.591, 10.149], [7.354, 8.614, 0.789]]}}, "structure_relaxed_by_dft": {"cubic_cell_side_angstrom": 11.536, "positions_angstrom": {"N": [[3.935, 4.305, 3.948], [0.228, 1.094, 5.481], [10.212, 10.391, 5.932], [8.344, 1.294, 10.677], [6.24, 9.238, 4.874], [3.75, 8.758, 5.992], [3.342, 9.942, 8.537], [11.086, 10.958, 3.314], [2.905, 1.29, 4.369], [6.825, 5.455, 3.272], [6.526, 7.924, 10.869], [8.468, 7.425, 4.548], [9.317, 1.301, 4.101], [8.515, 10.065, 3.652], [6.72, 0.492, 4.409], [0.675, 11.001, 7.907], [7.979, 0.543, 1.758], [5.357, 10.938, 6.873], [6.744, 8.076, 2.359], [3.989, 10.154, 3.536], [0.864, 3.54, 0.657], [0.226, 2.471, 3.173], [4.675, 7.107, 3.825], [4.378, 6.177, 9.975], [10.706, 1.171, 0.635], [1.611, 10.34, 5.317], [9.418, 3.253, 0.722], [5.406, 5.925, 1.015], [6.252, 5.645, 5.723], [5.503, 8.186, 8.206]], "Si": [[1.985, 8.813, 6.1], [9.014, 1.432, 0.699], [10.137, 9.842, 4.242], [8.32, 4.192, 11.025], [1.559, 2.826, 2.083], [8.29, 1.579, 7.336], [8.325, 6.306, 8.248], [6.404, 5.078, 7.385], [7.196, 0.042, 10.322], [10.25, 7.468, 4.143], [3.074, 6.02, 6.671], [1.407, 6.412, 1.862], [6.14, 4.294, 0.622], [4.631, 5.686, 4.933], [4.822, 0.977, 7.547], [2.578, 4.198, 8.02], [3.819, 9.058, 0.389], [7.697, 5.849, 4.731], [3.407, 4.678, 10.195], [5.047, 7.091, 11.292], [0.574, 3.843, 4.471], [7.144, 3.858, 2.711], [0.276, 11.085, 6.216], [8.8, 2.504, 5.282], [0.924, 10.541, 2.277], [0.259, 4.592, 8.225], [6.817, 10.919, 0.991], [4.545, 2.796, 11.216], [0.725, 8.39, 10.168], [11.072, 2.745, 11.52], [11.05, 2.646, 9.231], [4.618, 8.779, 4.484], [4.105, 2.481, 3.618], [9.358, 6.123, 10.37], [9.496, 7.836, 0.418], [9.76, 4.566, 4.939], [6.263, 2.654, 6.86], [2.555, 11.087, 3.993], [8.727, 10.779, 6.866], [8.463, 9.979, 9.113], [1.092, 0.952, 8.775], [4.716, 6.583, 8.284], [1.5, 5.049, 0.003], [0.074, 11.268, 0.262], [7.013, 8.136, 9.151], [8.144, 0.216, 3.447], [0.689, 6.896, 5.663], [10.528, 6.427, 2.05], [4.551, 9.444, 7.408], [1.703, 2.046, 5.466], [5.818, 6.64, 2.557], [9.449, 4.256, 2.333], [4.543, 10.737, 1.908], [2.709, 1.963, 7.491], [2.346, 4.73, 3.254], [2.018, 0.497, 10.836], [8.756, 2.465, 9.43], [3.425, 1.509, 1.375], [10.4, 5.88, 6.864], [10.333, 9.585, 10.649], [11.012, 1.08, 3.906], [6.616, 10.753, 5.663], [6.356, 2.249, 4.481], [0.127, 6.09, 9.987], [7.494, 8.685, 3.837], [5.134, 0.9, 9.831], [1.61, 8.577, 0.993], [1.649, 9.561, 8.3], [3.669, 10.586, 10.143], [7.357, 8.608, 0.796]]}}, "run_times": ["melt and quenches on learned NEPs in LAMMPS, and an anneal on PET-MAD-S 1.6, 6 runs (100 atoms): 3,439 to 4,794 s each on 4 vCPUs (AMD EPYC).", "r²SCAN+rVV10 relaxation in VASP, 6 runs (100 atoms): 400 to 942 s each on 16 vCPUs (AMD EPYC, Intel Xeon).", "r²SCAN response to a field in VASP, with no result, 2 runs: 98 to 5,047 s each on 16 vCPUs (AMD EPYC).", "r²SCAN+rVV10 elastic constants in VASP, 6 runs (100 atoms): 523 to 1,063 s each on 16 vCPUs (AMD EPYC, Intel Xeon).", "HSE06 levels in VASP, 4 runs (100 atoms): 92 to 180 s each on 16 vCPUs (AMD EPYC, Intel Xeon).", "r²SCAN optical spectrum in VASP, 4 runs (100 atoms): 434 to 617 s each on 16 vCPUs (AMD EPYC, Intel Xeon).", "r²SCAN response to a field in VASP, 2 runs (100 atoms): 1,940 to 2,856 s each on 16 vCPUs (AMD EPYC).", "r²SCAN+rVV10 force constants in VASP, 2 runs (100 atoms): 520 to 660 s each on 16 vCPUs (AMD EPYC).", "a step, with no result: 9,514 s on 16 vCPUs (AMD EPYC)."]}